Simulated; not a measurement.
{"formula": "LaPdZn2Al", "space_group": "Imm2", "property": "Bader charges", "method": {"name": "r²SCAN, with Bader's analysis of the density", "program": "our DFT code", "known_error": "In our tests on over 100 crystals, our DFT code's and VASP's mean charges of an element differed by 0.01 e in the median, and by about 0.3 e at most, in perchlorates, where our DFT code's match a calculation with all the electrons."}, "notes": ["Sites are numbered by element in the order of the structure's list, and are given only where an element's atoms differ by 0.05 e or more.", "A Bader charge is not an oxidation state: in a salt it's usually smaller, and in an alloy it also counts how the atoms share the space.", "Our own script averages the atoms' charges, and gives any maximum of the density on a bond between two like atoms of a non-metal or metalloid to those atoms.", "Electrons between the atoms, as in an electride, count as an atom's unless the density has a maximum there."], "values": {"mean_charges_e": {"La": 1.55, "Pd": -1.68, "Zn": -0.45, "Al": 1.02}, "charges_of_unlike_sites_e": {"Zn1": -0.78, "Zn2": -0.11}, "mean_basin_volumes_Å3": {"La": 22.6, "Pd": 26.1, "Zn": 18.5, "Al": 12.8}}, "structure": {"cell": {"a": 4.152, "b": 4.306, "c": 11.019}, "sites": [["La", "2a", 0, 0, 0], ["Pd", "2a", 0, 0, 0.378], ["Zn", "2a", 0, 0, 0.6119], ["Zn", "2b", 0, 0.5, 0.2466], ["Al", "2b", 0, 0.5, 0.7492]], "relaxed_in": "r²SCAN", "starting_structure": "a calculated one from the Alexandria database"}, "ground_state": {"method": "r²SCAN", "program": "our DFT code", "energy_above_hull_meV_per_atom": 57, "magnetic_order": "none"}, "run_times": {"this_property": ["Our DFT code, r²SCAN single point with Bader charges (5 atoms, 864 k-points): 32 s on 4 vCPUs (AMD EPYC)."]}}